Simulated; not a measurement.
{"material": "amorphous Zr₀.₉Sc₀.₁O₁.₉₅ on InAs", "family": "amorphous insulators on silicon, germanium and other cubic channels", "design": {"channel": "InAs", "host": "Zr", "guest": "Sc", "share": 0.1, "nitrogen": 0}, "what": "one periodic stack of amorphous Zr₀.₉Sc₀.₁O₁.₉₅ and InAs(001), with two interfaces", "formula": "In48Sc6Zr49As40O119", "method": "A stack is periodic, with two abrupt interfaces on InAs(001), and has no native oxide, interlayer, hydrogen or fixed charge. Both of the channel's faces end in In. The insulator has just enough extra anions to take the electrons of the faces' cut bonds. The insulator was melted and quenched between the faces by the learned potential PET-MAD, with every mass set to 25 u, under restraints that keep the channel whole, its back bonds free of anions, the anions apart and the film unpolarised. Then r²SCAN relaxed it for up to about eight steps at one k-point, with the channel's inner planes held, and lined up the two sides by the potentials at their atoms. The insulator's edges are medians over 6 cells of the glass alone, which PET-MAD quenched and r²SCAN relaxed. They are from PBE0 with 1/ε∞ of exact exchange, in one snapshot of PET-MAD's zero-point and 300 K vibrations. The channel's edges are HSE06's at r²SCAN's lattice, with the valence edge raised as spin–orbit coupling raises r²SCAN's. The code is our DFT code, but for the channel's lattice and spin–orbit shift and the glass's ε∞, which are VASP's.", "check_against_measurements": {"summary": "This method failed its check, against internal photoemission from one group on 12 channels and photoemission from seven groups on silicon. Between channels, a change in the insulator's conduction edge over the channel's valence edge was 0.68 eV off (root mean square), where 0.5 was allowed and predicting no change gives 0.70. A change of insulator was 0.69 eV off for electrons, against 0.64, and 0.87 for holes, against 0.92. Without silica, both were about twice as far off as predicting no change. Against internal photoemission, the conduction edges of insulators other than silica lay 0.5 eV too low on silicon, on average, and 0.5 eV too high on germanium. Barriers for holes were 0.7 eV too high on average, and Al₂O₃'s and HfO₂'s on silicon 0.9 to 2.3 eV too high. Nine of the alloy channels weren't compared, SiGe among them. The channel's gap, which the barrier for electrons subtracts, is unchecked, as are the density, the permittivity and the bonds.", "properties": {}}, "caveats": ["The potential feels no long-range field, and it sets where the ions near the interface end up, and so the interface's dipole. Melting eight pairs again in r²SCAN moved their mean barriers by up to 0.7 eV, and the standard errors leave that out.", "A stack has a gap if r²SCAN gives it over 0.3 eV at its one k-point. The others are averaged in, and the mean is unsound if they are the majority.", "By our own rule, a cell is partly crystallised if its cations' strongest Bragg peak is over half a perfect crystal's. Glassy ones have 0.15 to 0.4 of it, and some lie between.", "The hybrid's gaps of these glasses can miss those of real films by about 2 eV either way. Silica's is 9.9 eV against a measured 8.9 (Afanas'ev and Stesmans, 2000)."], "this_stack": {"electron_barrier_ev": 2.778, "hole_barrier_ev": 2.606, "r2scan_gap_at_one_k_point_ev": 1.162}, "mean_of_all_stacks": {"electron_barrier_ev": 2.881, "hole_barrier_ev": 2.504, "percent_with_a_gap": 100.0}, "partly_crystallised": false, "strongest_bragg_peak_of_the_cations": 0.285, "mean_atom_of_the_channel_faces": {"bonds_to_insulator_anions": 2.312, "bonds_to_insulator_cations": 0.062, "bonds_along_the_face": 0.0, "share_with_under_four_bonds": 0.0}, "largest_force_left_ev_angstrom": 0.488, "quench_ps": 13.8, "structure_from_learned_potential": {"lattice_angstrom": [[12.219, 0.0, 0.0], [0.0, 12.219, 0.0], [0.0, 0.0, 32.994]], "sites_fractional": [["In", 0.012, 0.0028, 0.447], ["In", 0.2628, 0.2859, 0.451], ["In", 0.0057, 0.6117, 0.4916], ["In", 0.2706, 0.7391, 0.4633], ["In", 0.4509, 0.9782, 0.4799], ["In", 0.7405, 0.2222, 0.4675], ["In", 0.4808, 0.4859, 0.462], ["In", 0.7777, 0.7963, 0.4548], ["As", 0.1094, 0.4024, 0.4198], ["As", 0.3785, 0.1219, 0.4214], ["As", 0.1456, 0.8649, 0.4146], ["As", 0.3806, 0.6194, 0.4122], ["As", 0.628, 0.3676, 0.4222], ["As", 0.8779, 0.1381, 0.4132], ["As", 0.6112, 0.8931, 0.4208], ["As", 0.8871, 0.6338, 0.4227], ["In", 0.0123, 0.2651, 0.3703], ["In", 0.2579, 0.0047, 0.3697], ["In", 0.0049, 0.7502, 0.37], ["In", 0.2447, 0.4966, 0.3695], ["In", 0.5045, 0.2497, 0.3717], ["In", 0.7485, 0.0024, 0.371], ["In", 0.5072, 0.7562, 0.3709], ["In", 0.7518, 0.4975, 0.3739], ["As", 0.125, 0.125, 0.324], ["As", 0.375, 0.375, 0.324], ["As", 0.125, 0.625, 0.324], ["As", 0.375, 0.875, 0.324], ["As", 0.625, 0.125, 0.324], ["As", 0.875, 0.375, 0.324], ["As", 0.625, 0.625, 0.324], ["As", 0.875, 0.875, 0.324], ["In", 0.0, 0.0, 0.2777], ["In", 0.25, 0.25, 0.2777], ["In", 0.0, 0.5, 0.2777], ["In", 0.25, 0.75, 0.2777], ["In", 0.5, 0.0, 0.2777], ["In", 0.75, 0.25, 0.2777], ["In", 0.5, 0.5, 0.2777], ["In", 0.75, 0.75, 0.2777], ["As", 0.125, 0.375, 0.2315], ["As", 0.375, 0.125, 0.2315], ["As", 0.125, 0.875, 0.2315], ["As", 0.375, 0.625, 0.2315], ["As", 0.625, 0.375, 0.2315], ["As", 0.875, 0.125, 0.2315], ["As", 0.625, 0.875, 0.2315], ["As", 0.875, 0.625, 0.2315], ["In", 0.0, 0.25, 0.1852], ["In", 0.25, 0.0, 0.1852], ["In", 0.0, 0.75, 0.1852], ["In", 0.25, 0.5, 0.1852], ["In", 0.5, 0.25, 0.1852], ["In", 0.75, 0.0, 0.1852], ["In", 0.5, 0.75, 0.1852], ["In", 0.75, 0.5, 0.1852], ["As", 0.125, 0.125, 0.1389], ["As", 0.375, 0.375, 0.1389], ["As", 0.125, 0.625, 0.1389], ["As", 0.375, 0.875, 0.1389], ["As", 0.625, 0.125, 0.1389], ["As", 0.875, 0.375, 0.1389], ["As", 0.625, 0.625, 0.1389], ["As", 0.875, 0.875, 0.1389], ["In", 0.9899, 0.0128, 0.0928], ["In", 0.2439, 0.2557, 0.0896], ["In", 0.9985, 0.5017, 0.0912], ["In", 0.2474, 0.7513, 0.0958], ["In", 0.5046, 0.0052, 0.0917], ["In", 0.7375, 0.2604, 0.091], ["In", 0.498, 0.4996, 0.0906], ["In", 0.7417, 0.7565, 0.0931], ["As", 0.1145, 0.3812, 0.0391], ["As", 0.396, 0.1447, 0.0447], ["As", 0.1363, 0.8933, 0.0541], ["As", 0.3577, 0.6238, 0.049], ["As", 0.6259, 0.3881, 0.0412], ["As", 0.857, 0.1289, 0.0433], ["As", 0.6299, 0.8847, 0.0411], ["As", 0.8698, 0.6373, 0.0472], ["In", 0.9498, 0.2781, 0.9967], ["In", 0.2841, 0.9947, 0.0088], ["In", 0.0034, 0.7772, 0.0121], ["In", 0.2499, 0.5087, 0.9903], ["In", 0.4833, 0.285, 0.9875], ["In", 0.7796, 0.9804, 0.9888], ["In", 0.4747, 0.7659, 0.0087], ["In", 0.7609, 0.5195, 0.993], ["O", 0.5752, 0.2741, 0.9309], ["O", 0.5894, 0.1195, 0.5952], ["Zr", 0.1957, 0.2348, 0.9362], ["O", 0.82, 0.3074, 0.5108], ["Zr", 0.582, 0.021, 0.6513], ["O", 0.9459, 0.9284, 0.9809], ["O", 0.7312, 0.9625, 0.926], ["Sc", 0.5565, 0.7493, 0.5255], ["Zr", 0.266, 0.6721, 0.7035], ["Zr", 0.0195, 0.8076, 0.7208], ["O", 0.6086, 0.1714, 0.675], ["O", 0.0253, 0.3881, 0.7396], ["O", 0.1736, 0.6307, 0.4982], ["Zr", 0.2976, 0.2078, 0.6452], ["O", 0.9457, 0.7471, 0.5274], ["O", 0.92, 0.066, 0.6439], ["Zr", 0.6659, 0.0211, 0.554], ["O", 0.2601, 0.9176, 0.6161], ["O", 0.1769, 0.0981, 0.9767], ["Zr", 0.6206, 0.5887, 0.7492], ["O", 0.6668, 0.1084, 0.505], ["Zr", 0.9947, 0.6531, 0.9213], ["O", 0.0936, 0.9409, 0.7443], ["O", 0.1211, 0.6324, 0.6005], ["O", 0.5931, 0.0207, 0.8424], ["O", 0.6222, 0.3855, 0.6659], ["Zr", 0.8423, 0.7349, 0.8106], ["Zr", 0.7313, 0.3438, 0.9173], ["O", 0.8668, 0.814, 0.752], ["Zr", 0.236, 0.8824, 0.7735], ["Zr", 0.1006, 0.8529, 0.8632], ["O", 0.5355, 0.6798, 0.9613], ["O", 0.047, 0.5063, 0.8999], ["Zr", 0.8483, 0.6548, 0.6626], ["Zr", 0.0658, 0.4646, 0.6098], ["O", 0.3692, 0.3784, 0.4881], ["O", 0.3711, 0.5098, 0.5573], ["Zr", 0.7931, 0.388, 0.6594], ["O", 0.0055, 0.189, 0.9443], ["O", 0.0762, 0.5054, 0.6687], ["O", 0.8448, 0.7394, 0.6072], ["O", 0.1841, 0.9813, 0.828], ["O", 0.5142, 0.5914, 0.7928], ["O", 0.8799, 0.6072, 0.8607], ["Zr", 0.0607, 0.0118, 0.9453], ["O", 0.6262, 0.7614, 0.7538], ["O", 0.217, 0.5378, 0.7468], ["O", 0.9695, 0.8233, 0.8304], ["Zr", 0.2858, 0.7796, 0.9259], ["O", 0.886, 0.9154, 0.4772], ["O", 0.4239, 0.3211, 0.6383], ["O", 0.534, 0.3623, 0.567], ["O", 0.6382, 0.2089, 0.7807], ["Zr", 0.9056, 0.5159, 0.7488], ["O", 0.4421, 0.7265, 0.5731], ["O", 0.2986, 0.516, 0.6778], ["O", 0.1632, 0.8988, 0.9251], ["Zr", 0.1671, 0.4112, 0.7026], ["Zr", 0.6522, 0.1026, 0.8976], ["O", 0.3984, 0.9303, 0.7969], ["Zr", 0.962, 0.9099, 0.533], ["O", 0.0603, 0.1172, 0.5746], ["O", 0.5466, 0.598, 0.8815], ["Zr", 0.3673, 0.8774, 0.5673], ["O", 0.7443, 0.7551, 0.8662], ["O", 0.7256, 0.4556, 0.8643], ["O", 0.3309, 0.0118, 0.5312], ["O", 0.2207, 0.3003, 0.8749], ["O", 0.9738, 0.005, 0.8916], ["O", 0.7748, 0.286, 0.7124], ["O", 0.1438, 0.1842, 0.7777], ["O", 0.2896, 0.5615, 0.8385], ["O", 0.8485, 0.1303, 0.7671], ["O", 0.8306, 0.6156, 0.9402], ["Zr", 0.9812, 0.2419, 0.7744], ["O", 0.1487, 0.1138, 0.8967], ["Zr", 0.4512, 0.5218, 0.8411], ["Zr", 0.1598, 0.6074, 0.7976], ["Zr", 0.7199, 0.0516, 0.7996], ["O", 0.3709, 0.7433, 0.6591], ["O", 0.782, 0.9012, 0.8173], ["Zr", 0.1379, 0.7962, 0.6109], ["Zr", 0.6057, 0.2829, 0.7248], ["O", 0.5196, 0.5976, 0.7025], ["O", 0.397, 0.8156, 0.497], ["Zr", 0.5787, 0.2785, 0.6155], ["O", 0.6766, 0.2429, 0.864], ["Sc", 0.1636, 0.1085, 0.7198], ["O", 0.371, 0.8638, 0.8861], ["Zr", 0.8329, 0.905, 0.8782], ["Zr", 0.2096, 0.464, 0.8842], ["O", 0.7401, 0.3222, 0.6046], ["O", 0.831, 0.9758, 0.5609], ["O", 0.4756, 0.8972, 0.6181], ["Zr", 0.1943, 0.1106, 0.5411], ["Zr", 0.5292, 0.7281, 0.6311], ["Zr", 0.8518, 0.142, 0.6976], ["O", 0.9065, 0.2676, 0.6585], ["O", 0.3522, 0.7822, 0.7387], ["O", 0.6348, 0.6947, 0.5808], ["O", 0.7522, 0.9944, 0.6842], ["O", 0.51, 0.5625, 0.6249], ["O", 0.7214, 0.7499, 0.5123], ["O", 0.2069, 0.2403, 0.5085], ["Zr", 0.4799, 0.5431, 0.9388], ["O", 0.9561, 0.6449, 0.7107], ["O", 0.5446, 0.9218, 0.5349], ["O", 0.5364, 0.5932, 0.5073], ["Zr", 0.8524, 0.9234, 0.6254], ["Zr", 0.7229, 0.6068, 0.8927], ["O", 0.1464, 0.3278, 0.6388], ["Zr", 0.5377, 0.5264, 0.5652], ["O", 0.7826, 0.1819, 0.9284], ["O", 0.8908, 0.3378, 0.8866], ["O", 0.3893, 0.4366, 0.8947], ["Sc", 0.2376, 0.6046, 0.5552], ["O", 0.4182, 0.444, 0.9827], ["Zr", 0.1835, 0.1497, 0.8376], ["Zr", 0.4284, 0.9966, 0.8543], ["Zr", 0.6655, 0.3484, 0.8166], ["Zr", 0.7994, 0.6617, 0.5564], ["O", 0.2303, 0.7804, 0.5598], ["Sc", 0.4996, 0.868, 0.7538], ["O", 0.5096, 0.3682, 0.8336], ["O", 0.4892, 0.0908, 0.9027], ["O", 0.5182, 0.9071, 0.6932], ["O", 0.8296, 0.3744, 0.9694], ["O", 0.3435, 0.8533, 0.9786], ["O", 0.4056, 0.0774, 0.6538], ["Zr", 0.8372, 0.3937, 0.5575], ["Zr", 0.7337, 0.8535, 0.7192], ["O", 0.9233, 0.5356, 0.5402], ["O", 0.9534, 0.8059, 0.9056], ["O", 0.8749, 0.5148, 0.6266], ["O", 0.7154, 0.5127, 0.5572], ["Zr", 0.9205, 0.1724, 0.8879], ["O", 0.1918, 0.7698, 0.8184], ["O", 0.0083, 0.2054, 0.8356], ["O", 0.9744, 0.3368, 0.5879], ["O", 0.6456, 0.9693, 0.7553], ["O", 0.8801, 0.3833, 0.7971], ["O", 0.1501, 0.7318, 0.7479], ["O", 0.1589, 0.1111, 0.6561], ["O", 0.076, 0.6667, 0.9729], ["O", 0.1738, 0.4485, 0.5625], ["O", 0.0857, 0.9996, 0.5067], ["O", 0.009, 0.8846, 0.5949], ["O", 0.2817, 0.2114, 0.5828], ["Sc", 0.431, 0.2597, 0.8887], ["O", 0.1521, 0.7782, 0.6736], ["O", 0.0041, 0.1608, 0.7182], ["O", 0.6517, 0.4219, 0.7612], ["Zr", 0.0332, 0.1948, 0.6252], ["O", 0.4654, 0.36, 0.7222], ["O", 0.6523, 0.4903, 0.9404], ["Zr", 0.9469, 0.46, 0.8492], ["O", 0.7011, 0.7358, 0.6741], ["O", 0.7785, 0.6045, 0.778], ["O", 0.2453, 0.2595, 0.7036], ["O", 0.6881, 0.9367, 0.6136], ["Zr", 0.3504, 0.9196, 0.6693], ["O", 0.9884, 0.6081, 0.7915], ["O", 0.149, 0.7112, 0.8922], ["O", 0.1897, 0.4014, 0.9444], ["O", 0.7891, 0.5221, 0.7006], ["O", 0.3158, 0.6155, 0.9388], ["Sc", 0.3055, 0.3574, 0.5465], ["O", 0.2864, 0.9875, 0.7206], ["O", 0.3555, 0.2335, 0.9426], ["O", 0.3521, 0.1439, 0.8457], ["O", 0.8003, 0.0733, 0.8591], ["O", 0.1074, 0.4634, 0.8299], ["Zr", 0.4562, 0.4629, 0.6754], ["O", 0.9072, 0.8287, 0.6739]]}, "structure_after_r2scan": {"lattice_angstrom": [[12.219, 0.0, 0.0], [0.0, 12.219, 0.0], [0.0, 0.0, 32.994]], "sites_fractional": [["In", 0.0063, 0.0014, 0.4479], ["In", 0.2553, 0.2761, 0.4519], ["In", 0.0041, 0.6123, 0.4942], ["In", 0.2642, 0.7333, 0.4626], ["In", 0.4338, 0.9768, 0.4851], ["In", 0.7357, 0.2143, 0.4692], ["In", 0.4708, 0.4794, 0.4617], ["In", 0.7697, 0.7955, 0.4571], ["As", 0.1052, 0.3972, 0.4206], ["As", 0.3755, 0.1151, 0.4232], ["As", 0.1391, 0.8625, 0.4154], ["As", 0.3762, 0.6155, 0.4114], ["As", 0.6251, 0.3635, 0.4237], ["As", 0.8734, 0.1358, 0.4133], ["As", 0.6067, 0.8951, 0.4214], ["As", 0.8824, 0.632, 0.425], ["In", 0.009, 0.2617, 0.3705], ["In", 0.2543, 0.0008, 0.3705], ["In", 0.9994, 0.7458, 0.371], ["In", 0.2401, 0.4918, 0.3699], ["In", 0.5024, 0.2473, 0.3729], ["In", 0.7456, 0.9982, 0.3715], ["In", 0.5065, 0.755, 0.372], ["In", 0.7497, 0.4955, 0.3753], ["As", 0.125, 0.125, 0.324], ["As", 0.375, 0.375, 0.324], ["As", 0.125, 0.625, 0.324], ["As", 0.375, 0.875, 0.324], ["As", 0.625, 0.125, 0.324], ["As", 0.875, 0.375, 0.324], ["As", 0.625, 0.625, 0.324], ["As", 0.875, 0.875, 0.324], ["In", 0.0, 0.0, 0.2777], ["In", 0.25, 0.25, 0.2777], ["In", 0.0, 0.5, 0.2777], ["In", 0.25, 0.75, 0.2777], ["In", 0.5, 0.0, 0.2777], ["In", 0.75, 0.25, 0.2777], ["In", 0.5, 0.5, 0.2777], ["In", 0.75, 0.75, 0.2777], ["As", 0.125, 0.375, 0.2315], ["As", 0.375, 0.125, 0.2315], ["As", 0.125, 0.875, 0.2315], ["As", 0.375, 0.625, 0.2315], ["As", 0.625, 0.375, 0.2315], ["As", 0.875, 0.125, 0.2315], ["As", 0.625, 0.875, 0.2315], ["As", 0.875, 0.625, 0.2315], ["In", 0.0, 0.25, 0.1852], ["In", 0.25, 0.0, 0.1852], ["In", 0.0, 0.75, 0.1852], ["In", 0.25, 0.5, 0.1852], ["In", 0.5, 0.25, 0.1852], ["In", 0.75, 0.0, 0.1852], ["In", 0.5, 0.75, 0.1852], ["In", 0.75, 0.5, 0.1852], ["As", 0.125, 0.125, 0.1389], ["As", 0.375, 0.375, 0.1389], ["As", 0.125, 0.625, 0.1389], ["As", 0.375, 0.875, 0.1389], ["As", 0.625, 0.125, 0.1389], ["As", 0.875, 0.375, 0.1389], ["As", 0.625, 0.625, 0.1389], ["As", 0.875, 0.875, 0.1389], ["In", 0.991, 0.0113, 0.0927], ["In", 0.2445, 0.2541, 0.0896], ["In", 0.9986, 0.5014, 0.0915], ["In", 0.2488, 0.7495, 0.0949], ["In", 0.5051, 0.0027, 0.0914], ["In", 0.7363, 0.2617, 0.0905], ["In", 0.499, 0.4992, 0.0903], ["In", 0.7406, 0.7568, 0.0924], ["As", 0.1136, 0.3783, 0.0399], ["As", 0.3923, 0.1387, 0.0439], ["As", 0.1325, 0.8888, 0.0529], ["As", 0.3562, 0.6186, 0.0476], ["As", 0.6196, 0.3831, 0.0401], ["As", 0.8566, 0.1266, 0.0443], ["As", 0.626, 0.8819, 0.0395], ["As", 0.8661, 0.6315, 0.0473], ["In", 0.9496, 0.2749, 0.9978], ["In", 0.2824, 0.9857, 0.0078], ["In", 0.996, 0.7713, 0.0123], ["In", 0.2513, 0.4949, 0.9898], ["In", 0.4761, 0.2709, 0.9848], ["In", 0.7763, 0.9856, 0.9892], ["In", 0.472, 0.7592, 0.006], ["In", 0.754, 0.5165, 0.9927], ["O", 0.5939, 0.2469, 0.9391], ["O", 0.5903, 0.112, 0.5988], ["Zr", 0.1853, 0.2248, 0.9337], ["O", 0.8257, 0.3023, 0.509], ["Zr", 0.5819, 0.0043, 0.6545], ["O", 0.9366, 0.9171, 0.9804], ["O", 0.7094, 0.9598, 0.9298], ["Sc", 0.5371, 0.7435, 0.5249], ["Zr", 0.2363, 0.6363, 0.6991], ["Zr", 0.0084, 0.7891, 0.7246], ["O", 0.6446, 0.1389, 0.6862], ["O", 0.0125, 0.3769, 0.7363], ["O", 0.1726, 0.6289, 0.5011], ["Zr", 0.3072, 0.1787, 0.6469], ["O", 0.9311, 0.7452, 0.5265], ["O", 0.9199, 0.0396, 0.6465], ["Zr", 0.6594, 0.0094, 0.5559], ["O", 0.2603, 0.8995, 0.6235], ["O", 0.1847, 0.0806, 0.9702], ["Zr", 0.6217, 0.5719, 0.7478], ["O", 0.6633, 0.1028, 0.5082], ["Zr", 0.9832, 0.6486, 0.9172], ["O", 0.0853, 0.9278, 0.7411], ["O", 0.1149, 0.6317, 0.6004], ["O", 0.592, 0.0004, 0.8458], ["O", 0.6277, 0.3576, 0.6663], ["Zr", 0.8469, 0.7227, 0.8138], ["Zr", 0.7357, 0.3331, 0.9201], ["O", 0.8505, 0.7971, 0.7515], ["Zr", 0.2308, 0.8709, 0.7697], ["Zr", 0.0969, 0.8329, 0.8551], ["O", 0.53, 0.672, 0.9582], ["O", 0.0373, 0.5006, 0.901], ["Zr", 0.8442, 0.6431, 0.6654], ["Zr", 0.0657, 0.466, 0.6137], ["O", 0.3636, 0.3678, 0.4871], ["O", 0.3691, 0.5007, 0.552], ["Zr", 0.7929, 0.3749, 0.6591], ["O", 0.0082, 0.1844, 0.9483], ["O", 0.1213, 0.5298, 0.6715], ["O", 0.8311, 0.7235, 0.608], ["O", 0.1606, 0.9715, 0.8238], ["O", 0.504, 0.5584, 0.7875], ["O", 0.8722, 0.5968, 0.8615], ["Zr", 0.0536, 0.9988, 0.9455], ["O", 0.6073, 0.74, 0.7553], ["O", 0.2037, 0.5199, 0.7504], ["O", 0.0007, 0.7772, 0.811], ["Zr", 0.2717, 0.7707, 0.9246], ["O", 0.8795, 0.9157, 0.4776], ["O", 0.4303, 0.2979, 0.6394], ["O", 0.5255, 0.3509, 0.5629], ["O", 0.6468, 0.1969, 0.7853], ["Zr", 0.8857, 0.4926, 0.7506], ["O", 0.4142, 0.7079, 0.5676], ["O", 0.3103, 0.4797, 0.6874], ["O", 0.1467, 0.8866, 0.9191], ["Zr", 0.1637, 0.39, 0.7054], ["Zr", 0.6437, 0.1034, 0.9005], ["O", 0.3872, 0.922, 0.7981], ["Zr", 0.9551, 0.9074, 0.5336], ["O", 0.0515, 0.1134, 0.5771], ["O", 0.5389, 0.584, 0.8788], ["Zr", 0.3607, 0.8645, 0.5738], ["O", 0.7303, 0.7466, 0.8668], ["O", 0.724, 0.4461, 0.8653], ["O", 0.3195, 0.0013, 0.5369], ["O", 0.2218, 0.2879, 0.8742], ["O", 0.9424, 0.9945, 0.9011], ["O", 0.7968, 0.2871, 0.7161], ["O", 0.1282, 0.1769, 0.7733], ["O", 0.2822, 0.5509, 0.8375], ["O", 0.8395, 0.1036, 0.7618], ["O", 0.8209, 0.6171, 0.9403], ["Zr", 0.9619, 0.2285, 0.769], ["O", 0.1106, 0.113, 0.8921], ["Zr", 0.4414, 0.5082, 0.8387], ["Zr", 0.1499, 0.5992, 0.7986], ["Zr", 0.7213, 0.0388, 0.8019], ["O", 0.3626, 0.7062, 0.6621], ["O", 0.8052, 0.8925, 0.8207], ["Zr", 0.1262, 0.792, 0.614], ["Zr", 0.6262, 0.2683, 0.7283], ["O", 0.5344, 0.5804, 0.696], ["O", 0.3927, 0.8107, 0.4934], ["Zr", 0.5799, 0.2742, 0.6101], ["O", 0.6775, 0.2396, 0.8676], ["Sc", 0.1502, 0.0935, 0.7172], ["O", 0.3628, 0.8572, 0.8871], ["Zr", 0.8082, 0.8995, 0.8824], ["Zr", 0.2027, 0.4591, 0.885], ["O", 0.7347, 0.3328, 0.6012], ["O", 0.8228, 0.9657, 0.5622], ["O", 0.4736, 0.8585, 0.625], ["Zr", 0.186, 0.1057, 0.544], ["Zr", 0.5283, 0.6916, 0.6399], ["Zr", 0.8339, 0.1167, 0.6946], ["O", 0.8665, 0.2304, 0.6494], ["O", 0.3457, 0.7871, 0.7338], ["O", 0.6143, 0.6781, 0.5824], ["O", 0.7515, 0.9608, 0.6837], ["O", 0.4992, 0.5326, 0.6232], ["O", 0.7051, 0.7544, 0.5144], ["O", 0.2032, 0.2344, 0.5106], ["Zr", 0.4733, 0.5342, 0.9365], ["O", 0.9478, 0.6226, 0.7143], ["O", 0.5289, 0.9165, 0.5392], ["O", 0.5326, 0.5884, 0.5049], ["Zr", 0.8457, 0.903, 0.6266], ["Zr", 0.7134, 0.5979, 0.8926], ["O", 0.1058, 0.3299, 0.6495], ["Zr", 0.5331, 0.5196, 0.5627], ["O", 0.7899, 0.1713, 0.9301], ["O", 0.8921, 0.3267, 0.887], ["O", 0.3802, 0.429, 0.8934], ["Sc", 0.2442, 0.6093, 0.5578], ["O", 0.4163, 0.4329, 0.9804], ["Zr", 0.1635, 0.1355, 0.8327], ["Zr", 0.4244, 0.9859, 0.8547], ["Zr", 0.6608, 0.3405, 0.8205], ["Zr", 0.7863, 0.6583, 0.5554], ["O", 0.2167, 0.785, 0.5619], ["Sc", 0.4901, 0.8543, 0.7581], ["O", 0.5001, 0.3513, 0.8344], ["O", 0.4772, 0.1014, 0.897], ["O", 0.5213, 0.8947, 0.6985], ["O", 0.8325, 0.3744, 0.9703], ["O", 0.334, 0.842, 0.9768], ["O", 0.4148, 0.0545, 0.6549], ["Zr", 0.8408, 0.3902, 0.5557], ["Zr", 0.7145, 0.8356, 0.7224], ["O", 0.9196, 0.5358, 0.5417], ["O", 0.9423, 0.7936, 0.8877], ["O", 0.8894, 0.5037, 0.6335], ["O", 0.7123, 0.5078, 0.5537], ["Zr", 0.9232, 0.1615, 0.8881], ["O", 0.2116, 0.7602, 0.8171], ["O", 0.9893, 0.1845, 0.8303], ["O", 0.9717, 0.3363, 0.5895], ["O", 0.6408, 0.9487, 0.7614], ["O", 0.8729, 0.3647, 0.7983], ["O", 0.1458, 0.7155, 0.7484], ["O", 0.1558, 0.1058, 0.6542], ["O", 0.0652, 0.6801, 0.9672], ["O", 0.1778, 0.4457, 0.5699], ["O", 0.0778, 0.0004, 0.5076], ["O", 0.9985, 0.8759, 0.5943], ["O", 0.2748, 0.2062, 0.5863], ["Sc", 0.3982, 0.2504, 0.8811], ["O", 0.1423, 0.7651, 0.6753], ["O", 0.9928, 0.1554, 0.7115], ["O", 0.6677, 0.4099, 0.7638], ["Zr", 0.0202, 0.1863, 0.6283], ["O", 0.4844, 0.3409, 0.7257], ["O", 0.6457, 0.4799, 0.94], ["Zr", 0.9445, 0.4493, 0.8484], ["O", 0.6903, 0.7232, 0.6743], ["O", 0.7712, 0.6003, 0.78], ["O", 0.2496, 0.245, 0.7017], ["O", 0.6802, 0.9265, 0.6138], ["Zr", 0.3533, 0.8839, 0.676], ["O", 0.9789, 0.568, 0.7943], ["O", 0.1408, 0.6941, 0.8872], ["O", 0.1817, 0.3897, 0.944], ["O", 0.7722, 0.5139, 0.7008], ["O", 0.3063, 0.6055, 0.9376], ["Sc", 0.3025, 0.3511, 0.5472], ["O", 0.279, 0.9834, 0.7189], ["O", 0.3473, 0.2277, 0.94], ["O", 0.3313, 0.1245, 0.8427], ["O", 0.7885, 0.0672, 0.8608], ["O", 0.1065, 0.4457, 0.833], ["Zr", 0.4613, 0.4353, 0.6773], ["O", 0.9149, 0.8033, 0.6725]]}, "definitions": "The barrier for holes is the channel's valence edge less the insulator's, and that for electrons is the insulator's conduction edge less the channel's. By our own rule, the glass's valence edge passes over one filled level for every 20 anions, which in oxides usually puts it 0.2 to 0.7 eV under the highest, and with nitrogen can put it further. Its conduction edge passes over up to as many empty levels that are spread over fewer than ten atoms.", "run_times": ["r²SCAN and HSE06 on the channel's crystal in our DFT code (8 atoms): 52 s on 16 vCPUs (AMD EPYC).", "melt, quench and vibrations of the glass with PET-MAD, 6 runs (103 atoms): 1,187 to 2,094 s each on 4 vCPUs (AMD EPYC, Intel Xeon).", "r²SCAN relaxation of the glass in our DFT code, 6 runs (103 atoms): 127 to 1,680 s each on 16 vCPUs (AMD EPYC, Intel Xeon).", "levels of the glass in our DFT code, once with HSE06 and twice with dielectric-dependent PBE0, 6 runs (103 atoms): 206 to 635 s each on 16 vCPUs (AMD EPYC, Intel Xeon).", "melt and quench of the insulator on the channel with PET-MAD, 10 runs (262 atoms): 1,004 to 2,308 s each on 16 vCPUs (AMD EPYC).", "r²SCAN relaxation of the stack in our DFT code, 10 runs (262 atoms): 303 to 997 s each on 16 vCPUs (AMD EPYC, Intel Xeon)."]}